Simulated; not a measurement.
{"formula": "Zr9Mo4O3", "space_group": "P6_3/mmc", "property": "surface energy and work function", "of": {"face": "(0 0 0 1)", "terminations": ["3 Zr, with MoO3 at 0.53 Å beneath it as cut", "Zr3Mo3, with 3 Zr at 1.60 Å beneath it as cut"]}, "method": {"name": "r²SCAN on a slab", "program": "dft", "known_error": "In our r²SCAN tests, work functions were 0.2 eV too low on average and up to 0.7 (37 faces of 16 crystals), and five elements' mean surface energies within 21% of measurement; compounds' are untested."}, "notes": ["The surface stress is rough: in our test on one face of a metal, it went from 0.8 to 1.9 N/m with the mesh and the thickness.", "The cut breaks 23.1 Zr–Zr (3.19 to 3.24 Å), 13.9 Zr–Mo (3.03 to 3.11 Å), 4.6 Mo–Mo (2.67 Å) and 4.6 Zr–O (2.23 Å) bonds per nm², for the two new faces together.", "The slab's two sides differ, so its energy and stress are their means, and any pair of numbers is in the order of the terminations.", "The slab is bare and stoichiometric. A learned potential (PET-OMat) chose its cut and starting positions, from which r²SCAN relaxed it, with its middle held. A reconstruction may have been missed, and no other thickness was tried."], "values": {"mean_surface_energy_J_per_m2": 2.14, "work_function_eV": [3.5, 3.89], "mean_tensile_surface_stress_averaged_over_directions_N_per_m": 2.9, "outer_atoms_move_out_from_slab_middle_A": [{"Zr": -0.16}, {"Zr": 0.0, "Mo": -0.08}]}, "structure": {"cell": {"a": 8.654, "c": 8.493}, "sites": [["Zr", "6h", 0.4539, 0.9078, 0.25], ["Zr", "12k", 0.2052, 0.4104, 0.562], ["Mo", "2a", 0, 0, 0], ["Mo", "6h", 0.1077, 0.2154, 0.25], ["O", "6g", 0.5, 0, 0]], "relaxed_in": "r²SCAN", "starting_structure": "a calculated one from the Materials Cloud three-dimensional crystals database, as copied in the data set Massive Atomic Diversity", "slab": {"atoms": 64, "thickness_A": 17.0, "surface_cell": {"a": 8.65, "b": 8.65, "gamma": 120.0}}}, "ground_state": {"method": "r²SCAN", "program": "dft", "energy_above_hull_meV_per_atom": 0, "magnetic_order": "none"}, "notes_on_the_results": {"notes": ["Another cut of this face gives 2.33 J/m², as the mean of its two sides."]}, "run_times": {"this_property": ["The learned potential PET-OMat, first guess at the structure, which DFT may not use (32 atoms): 13 s on 4 vCPUs (AMD EPYC).", "The learned potential PET-OMat, screening and relaxations of candidate slabs, 4 runs: from 51 s (at most 112 atoms, 1 face) to 6.2 min (at most 112 atoms, 7 faces) on 16 vCPUs, summing to 14 min.", "r²SCAN relaxation in a fixed cell, 2 runs (64 atoms, 25 k-points, cell with vacuum): 8 s (6 steps) and 8 s (7 steps) on one H100 GPU.", "r²SCAN relaxation in a fixed cell, 4 runs (cell with vacuum): from 88 s (64 atoms, 25 k-points, 7 steps) to 4.5 min (96 atoms, 15 k-points, 6 steps) on 16 vCPUs, summing to 10 min.", "r²SCAN single point, 2 runs: 1.7 min (32 atoms, 392 k-points) and 9.4 min (64 atoms, 49 k-points, cell with vacuum) on 4 vCPUs (Intel Xeon 6975P-C).", "r²SCAN single point, 5 runs: from 49 s (64 atoms, 49 k-points, cell with vacuum) to 3.0 min (96 atoms, 28 k-points, cell with vacuum) on 16 vCPUs, summing to 8.0 min.", "r²SCAN single point, 2 runs: 5 s (32 atoms, 420 k-points) and 6 s (64 atoms, 49 k-points, cell with vacuum) on one H100 GPU.", "Together these used 9.4 vCPU-hours and 26 s of an H100.", "These runs were for 6 cuts of its faces together."]}}